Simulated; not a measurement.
{"formula": "Sr6TiRu2O12", "space_group": "C2/m", "property": "lattice thermal conductivity", "of": {"temperature_K": 300}, "method": {"name": "the phonons' Boltzmann equation with three-phonon, four-phonon and isotope scattering but none by spins, and wave-like tunnelling between branches, on forces from r²SCAN", "program": "The DFT code, phono3py 4.13 and FourPhonon 1.3, with our own scripts for the force constants", "known_error": "Our test against measurement left out runs that failed such a check."}, "notes": ["The crystal is taken as perfectly ordered, and any mixing of its elements on one kind of site, as in a solid solution, would usually lower the conductivity, and greatly if their masses differ widely.", "This cell is nearly made up of copies of a smaller one, whose branches it folds together, so tunnelling's share isn't settled. In our test, on structures that a learned potential relaxed and with its forces, practically pure MgO, Si and AlN in cells of 16 to 64 atoms got 11 to 25% less conductivity than in their own cells, and up to 22% of it counted as tunnelling, against under 1%.", "An element's sites are numbered in the order in which the structure lists them.", "Wavevectors q are in the reciprocal axes of the conventional cell.", "The remaining notes are on the crystal's structure and ground state.", "r²SCAN can choose the wrong magnetic order, or give one to a crystal that really has none."], "caution": "Some of these results are doubtful; see the notes after them.", "values": {"conductivity_W_per_m_K": null}, "structure": {"cell": {"a": 16.484, "b": 5.491, "c": 6.904, "beta": 113.44}, "sites": [["Sr", "4i", 0.1177, 0, 0.707], ["Sr", "4i", 0.2154, 0, 0.2919], ["Sr", "4i", 0.4517, 0, 0.7088], ["Ti", "2a", 0, 0, 0], ["Ru", "4i", 0.333, 0, 0.9999], ["O", "4e", 0.25, 0.25, 0], ["O", "4i", 0.0525, 0, 0.3161], ["O", "4i", 0.2804, 0, 0.676], ["O", "4i", 0.3885, 0, 0.3234], ["O", "8j", 0.0829, 0.2486, 0.0002]], "relaxed_in": "r²SCAN", "starting_structure": "a guess, made by putting other elements into another crystal's structure, and relaxing or resizing it with learned potentials"}, "ground_state": {"method": "r²SCAN", "program": "dft", "energy_above_hull_meV_per_atom": 0, "magnetic_order": "antiferromagnetic"}, "notes_on_the_results": {"notes": ["The conductivity isn't settled, since the fitted force constants miss the cubic forces by 49.4%, where the limit is 25%. That is a failure of the fit, which in a magnet or a metal can come of the electrons changing their state as the atoms move.", "The solution itself came to 5.01 W/(m K), as a mean over directions. That and the figures below may be far off, and count as no values. The force constants were fitted to the forces in 18 randomly displaced supercells, without the long-range forces of Born charges, for which the crystal's gap in r²SCAN is too narrow.", "By direction, the solution came to 4.97 W/(m K) along a, 4.98 along b and 5.11 along c.", "The forces are those of the antiferromagnetic state that was calculated, at 0 K. Its spins then have less symmetry than the crystal, so the fit averages the force constants over their domains, and misses the harmonic forces by 8.0%. Heat that the spins carry is left out, and so is their scattering of phonons. That scattering would lower the lattice's part, above all where the spins are disordered. In our test at 300 K, MnF₂, MnO and MnTe, and NiO and Fe₂O₃ with a U, came out at 0.7 to 1.4 times their measured conductivities, but Cr₂O₃ at 3.4 times.", "The heat capacity is 2.51 MJ/(m³ K). In displacements as large as classical thermal motion's, the cubic forces are 17% of the harmonic ones. The strongest bonds set that figure, which says little of a loosely held atom. Over all the modes, most of which carry little heat, the phonons' widths are on average 2.4% of their frequencies. Four-phonon collisions make 6% of the scattering of those that carry the heat.", "Half of the heat is carried by phonons below 66 cm⁻¹, and nine tenths below 187, in a spectrum that reaches 811 and whose widest gap runs from 705 to 787. Half is carried by free paths of over 41 nm, in modes that hold 0.52% of the heat capacity. Half is carried by phonons that are faster than 3.3 km/s, and half by those that live longer than 11 ps. These medians follow whichever modes still carry the heat, so more scattering can raise them.", "By frequency, in steps of 50 cm⁻¹ from zero, the shares of the heat are 34, 40, 11, 7, 3 and 1%, with 5% above 300. By branch, counted from the lowest at each wavevector, the first 6 carry 21, 26, 24, 3, 1 and 0%, and the other 57 together 25%.", "These are the 8 modes with the largest shares of the heat on this mesh of 294 wavevectors, each with its number of equivalent wavevectors, its frequency, speed and lifetime, and their joint share: branch 3 at q = (1/3, 0, 0), ×2, 46 cm⁻¹, 6.0 km/s, 29 ps, 3.7%; branch 2 at q = (0, 0, 1/7), ×2, 27 cm⁻¹, 3.4 km/s, 81 ps, 3.5%; branch 3 at q = (1/3, 0, −1/7), ×2, 52 cm⁻¹, 6.0 km/s, 25 ps, 3.4%; branch 3 at q = (0, 1/7, 1/7), ×4, 69 cm⁻¹, 5.5 km/s, 14 ps, 3.2%; branch 1 at q = (0, 1/7, 0), ×2, 29 cm⁻¹, 3.2 km/s, 54 ps, 2.7%; branch 3 at q = (0, 0, 1/7), ×2, 49 cm⁻¹, 6.4 km/s, 18 ps, 2.6%; branch 3 at q = (1/3, 1/7, 0), ×4, 72 cm⁻¹, 5.3 km/s, 11 ps, 2.3%; branch 3 at q = (0, 1/7, 0), ×2, 53 cm⁻¹, 5.5 km/s, 15 ps, 2.2%. The modes nearest Γ also stand for the longer waves that the mesh misses, so their shares, and those of the lowest frequencies, depend on the mesh.", "It would be 6% higher without four-phonon scattering, the same with one isotope of each element, and 1% lower by relaxation times, which treat every collision as resisting the flow. Tunnelling between modes gives 11% of it, or 0.54 W/(m K), which is left out of the shares of the heat above. Our own correction for the longest sound waves, which phono3py's mesh samples poorly, gives 16% of the conductivity. In grains of 100 nm, whose walls scatter every phonon, it is 3.50 W/(m K), or 70% as much. That includes 0.54 W/(m K) of tunnelling, which was calculated again with the walls' scattering added to the modes' widths. Of the heat in those grains, tunnelling aside, half is carried below 77 cm⁻¹ and nine tenths below 231, and the lowest three branches carry 59%. With tunnelling, the conductivity within such a grain is 3.48 W/(m K) along a, 3.72 along b and 3.37 along c. Tunnelling isn't calculated again for the mean values without four-phonon scattering and with one isotope of each element, but is held at 0.54 W/(m K).", "By the fitted force constants, the lowest optical mode at Γ is 96 cm⁻¹, with 70% of its kinetic energy on Sr (39% on Sr1 and 30% on Sr2) and 20% on O; and the lowest mode of the waves that double the cell, at q = (0, 0, 1/2), is 70 cm⁻¹, moving the atoms mostly along a, with 50% of its kinetic energy on Sr (23% on Sr2 and 14% on Sr3), 25% on Ru and 19% on O. A mode can be low because its atoms are heavy, so these shares needn't show which atom is held most loosely.", "A separate calculation of its harmonic spectrum, by frozen waves, found no imaginary mode at its own wavevectors.", "The remaining notes are on the crystal's structure and ground state.", "In its magnetic order, a distortion strains the crystal by up to 0.2% and shifts atoms by up to 0.04 Å, which is averaged out in the structure that is given.", "Without a U, the gap in r²SCAN of a compound with moments on an open d shell can be several times too narrow.", "The ground state leaves out spin–orbit coupling, which is strong on Ru, and can change or remove the moments, and with them the order and any gap."]}, "run_times": {"this_property": ["Drawing of randomly displaced supercells: 8 s on 4 vCPUs (AMD EPYC).", "r²SCAN single point, 18 runs (spin-polarised): from 12 min (336 atoms, 2×2×2 k-mesh) to 66 min (420 atoms, 12 k-points) on 32 vCPUs, summing to 8.7 h.", "r²SCAN single point, 4 runs (252 atoms, 12 k-points, spin-polarised): 16 to 21 min each on 16 vCPUs (AMD EPYC), summing to 76 min.", "phono3py and FourPhonon, phonon Boltzmann transport with three-phonon scattering and randomly sampled four-phonon processes, after a fit of force constants to given forces (21 atoms, 294 three-phonon q-points): 6.5 min on 16 vCPUs (AMD EPYC).", "Together these used 302 vCPU-hours."]}}